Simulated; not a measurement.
{"formula": "In6GaSn5", "space_group": "Immm", "property": "orbital make-up of the electronic states", "method": {"name": "r²SCAN, with Löwdin's projections of the states", "program": "our DFT code", "known_error": "In our tests on 61 crystals, our DFT code and VASP agreed within 0.05 eV on a centre and 1 point on a share nine times in ten, but another choice of orbitals often changes a share by 10 to 60% of itself, and typically moves a centre by 0.1 eV, or by 0.3 for an early metal's d and 0.7 for a metal's p."}, "notes": ["Our DFT code projects the states on free atoms' orbitals, made orthogonal by Löwdin's method, and our own script averages over energy, so counts and shares are approximate.", "A shell's centre is the mean energy of the middle 80% of its filled states, over all its element's atoms, and its marks are the means around their 10% and 90% points. Its count includes its share of the bonds, so a formally empty shell has one too.", "Energies are from the Fermi level, and states are counted down to −17 eV. A shell may have gaps between its marks, so its centre is a mean and needn't be a level. Weight in a distant band can pull a mark far out, and the centre too.", "Densities of states are of both spins, and are converged to about 5%, except beside narrow peaks and in dips. Those at the Fermi level are averaged over about 0.1 eV, so beside a steep edge they take in its tail.", "The rest of the states lies in shells that aren't named, such as most elements' outer s, or in no orbital, as between the atoms.", "These states are calculated without spin–orbit coupling, which would split In 5p and Sn 5p.", "The remaining notes are on the crystal's structure and ground state.", "r²SCAN puts grey tin, the reference for Sn, about 0.1 eV per atom too far below white tin, the metal (against the real difference in Mehl et al., arXiv:2010.07168). So a metal's formation energy can be about 0.1 eV too high for each Sn atom, as our fit to measured intermetallics also finds, with a wide scatter. That changes its energy above the hull only where elemental Sn is a competing phase."], "caution": "The crystal's structure or ground state is in some doubt; see the notes after the results.", "values": {"filled_shells": {"In 5s": {"electrons_per_atom": 1.3, "centre_eV": -4.57, "lower_mark_eV": -8.5, "upper_mark_eV": -1.1}, "In 5p": {"electrons_per_atom": 1.6, "centre_eV": -3.84, "lower_mark_eV": -8.8, "upper_mark_eV": -0.6}, "Ga 4s": {"electrons_per_atom": 1.3, "centre_eV": -5.74, "lower_mark_eV": -8.9, "upper_mark_eV": -1.4}, "Ga 4p": {"electrons_per_atom": 2.0, "centre_eV": -3.47, "lower_mark_eV": -7.4, "upper_mark_eV": -0.6}, "Sn 5s": {"electrons_per_atom": 1.5, "centre_eV": -6.69, "lower_mark_eV": -9.9, "upper_mark_eV": -2.2}, "Sn 5p": {"electrons_per_atom": 2.4, "centre_eV": -3.09, "lower_mark_eV": -7.7, "upper_mark_eV": -0.5}}, "states_at_the_fermi_level_per_eV_per_atom": 0.4, "mean_states_per_eV_per_atom_in_ranges_from_the_fermi_level": {"−1.5 to 0 eV": 0.47, "−0.3 to 0 eV": 0.44, "0 to 0.3 eV": 0.42, "0 to 1.5 eV": 0.47}, "shares_at_the_fermi_level_percent": {"Sn 5p": 39, "In 5p": 29, "In 5s": 14, "Sn 5s": 8, "Ga 4p": 6, "Ga 4s": 2, "the rest": 3}, "states_at_the_fermi_level_per_eV_per_atom_of_its_element": {"In 5s": 0.11, "In 5p": 0.23, "Ga 4s": 0.075, "Ga 4p": 0.29, "Sn 5s": 0.072, "Sn 5p": 0.37}}, "structure": {"cell": {"a": 4.418, "b": 8.6, "c": 16.888}, "sites": [["In", "4g", 0, 0.2178, 0], ["In", "8l", 0, 0.2942, 0.3503], ["Ga", "2b", 0, 0.5, 0.5], ["Sn", "2c", 0.5, 0.5, 0], ["Sn", "4i", 0, 0, 0.2349], ["Sn", "4j", 0.5, 0, 0.366]], "relaxed_in": "r²SCAN", "starting_structure": "a calculated one from the Alexandria database"}, "ground_state": {"method": "r²SCAN", "program": "our DFT code", "energy_above_hull_meV_per_atom": 94, "magnetic_order": "none"}, "notes_on_the_results": {"notes": ["Within 1.5 eV of the Fermi level the density of states, per eV and atom and averaged over about 0.1 eV, is highest (0.51) at the upper end of that range. Within 1.5 eV of the Fermi level it is lowest (0.40) at the Fermi level.", "The remaining notes are on the crystal's structure and ground state.", "The crystal's relaxation moved far from the starting structure."]}, "run_times": {"this_property": ["Our DFT code, r²SCAN single point with density of states (12 atoms, 8×8×8 k-mesh, 15×15×15 k-mesh for the density of states): 83 s on 16 vCPUs (AMD EPYC)."]}}